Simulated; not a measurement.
{"formula": "SrCu9Sn4", "space_group": "I4/mcm", "property": "plasma frequency and Fermi velocity", "method": {"name": "r²SCAN", "program": "The DFT code and BoltzTraP2 26.3.1", "known_error": "In our tests on 28 metals, its plasma frequencies missed the measured ones by 13% in the median and were mostly too high, most of all in the magnets Fe and FeSn, at 1.7 and 2.6 times the measured."}, "notes": ["BoltzTraP2 interpolated the bands from 288 irreducible k-points. The sums over the Fermi surface are at 300 K, without spin–orbit coupling. The plasma frequency is Drude's, unscreened. All electrons are taken to have one mean free path λ, which isn't calculated. Correlations that make electrons heavier are left out."], "structure": {"cell": {"a": 8.621, "c": 12.398}, "sites": [["Sr", "4a", 0, 0, 0.25], ["Cu", "4d", 0, 0.5, 0], ["Cu", "16k", 0.055, 0.2032, 0], ["Cu", "16l", 0.1077, 0.6077, 0.326], ["Sn", "16l", 0.1852, 0.6852, 0.1253]], "relaxed_in": "r²SCAN", "starting_structure": "a calculated one from the Materials Project"}, "values": {"plasma_frequency_eV": 3.05, "rms_fermi_velocity_1e5_m_per_s": 5.71, "resistivity_times_mean_free_path_1e-16_ohm_m2": 31.9, "lowest_plasma_frequency_eV": 2.71, "highest_plasma_frequency_eV": 3.21, "resistivity_times_mean_free_path_along_best_axis_1e-16_ohm_m2": 28.8, "resistivity_times_mean_free_path_along_worst_axis_1e-16_ohm_m2": 40.9}, "ground_state": {"method": "r²SCAN", "program": "dft", "energy_above_hull_meV_per_atom": 0, "magnetic_order": "none"}, "notes_on_the_results": {"notes": ["The plasma frequency is 3.21 eV in the ab plane and 2.71 along c, with a root mean square of 3.05. On their own k-mesh, these sums have 0.18 states per eV and atom at the Fermi level.", "The resistivity times λ is 28.8 × 10⁻¹⁶ Ω m² in the ab plane and 40.9 along c, with a harmonic mean of 31.9."]}, "run_times": {"this_property": ["r²SCAN single point with band energies, 7 runs (28 atoms, 5×5×5 k-mesh): from 20 s (bands at 27 k-points) to 2.2 min (bands at 320 k-points) on 16 vCPUs (AMD EPYC), summing to 9.8 min.", "BoltzTraP2, band interpolation and Boltzmann transport, 4 runs (28 atoms, 6 bands): from 4 s (27 irreducible k-points) to 6 s (288 irreducible k-points) on 4 vCPUs (AMD EPYC), summing to 20 s.", "Together these used 2.6 vCPU-hours."]}}